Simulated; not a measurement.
{"guest": "O", "face": "ε-TaN(10-11)", "about": "O in place of Ta, from the face inwards. That bears on whether it gathers at the face of a growing film of TaN, or is buried in it. The face was cut from the crystal with a = 5.21, c = 2.91 Å, with N outermost.", "method": "Plane-wave PAW DFT in VASP 6.6.1, with its usual datasets at 450 eV. rev-vdW-DF2 made the structures, from the proposals of the learned potential PET-MAD. RPBE, BEEF-vdW and r²SCAN+rVV10 are single points on those, with all lengths scaled to each one's own lattice. The face is an ideal one, in a small cell with no other defect, and energies are electronic unless they say otherwise. The slab is Ta45N45, 11.6 Å thick with its lowest 33 atoms held, in a cell of 0.84 nm² by 25.2 Å. Its k-mesh is 2×2 shifted for structures and 4×4 shifted for energies, which are extrapolated from a Gaussian smearing of 0.2 eV, and have a dipole correction. The slab's runs have no spin, and each state was tested for a magnet from one start in rev-vdW-DF2. Against rev-vdW-DF2's, lengths are +0.8% in RPBE, +0.4% in BEEF-vdW, -0.2% in r²SCAN+rVV10. The guest is counted from H2O less H2, in the gas, and the atom that it replaces from solid Ta, which needn't be in equilibrium with this compound.", "search": "One Ta atom was replaced in each of 4 of its planes, which belong to 2 unlike sublattices. Energies are compared within each. At each site, PET-MAD relaxed 32 starts up to 1.5 Å off the site, and DFT the lowest one or two that stayed within 2.4 Å of it and left the other atoms on theirs. Any structure in which whole planes of the film had slid was set aside, even if lower, since these values are for the unfaulted film. The guest may be lower between the atoms, on top of the face, or where a neighbour has filled the site, none of which is sought here, and nor is any barrier.", "known_errors": ["Our check against measurements, mostly quoted ones, had only lone atoms in pure metals, with no halogen and only two on a lattice site. It added the interstitials' zero-point energies. For the deepest H's energy against the enthalpy of solution in the bulk, in 14 cases (H), rev-vdW-DF2 was off by a mean 0.11 eV (24% of their mean size), and by 21% in the changes between them, which met our mark. The first figure is 42% in RPBE, 52% in BEEF-vdW and 23% in r²SCAN+rVV10. For the face's state against the deepest, beside the enthalpy of segregation, in 15 cases (C, S, Si and H), rev-vdW-DF2 was off by a mean 0.29 eV (23% of their mean size), and by 56% in the changes between them, which missed our mark. The first figure is 25% in RPBE, 25% in BEEF-vdW and 30% in r²SCAN+rVV10. Those on a lattice site were off by 0.70 eV (50%) and 0.75 eV (79%), against measurements that we had marked beforehand as weak.", "In random samples, the differences between a case's states and tops moved by a mean 0.01 eV (1% of their mean size) and at most 0.10 eV, in 174 cases, with two more k-points each way in rev-vdW-DF2. Lone atoms' formation energies then moved by a mean 0.01 eV (1% of their mean size) and at most 0.14 eV, in 171 cases. The Bader charges' grid wasn't tested.", "Our DFT code, a second code with its own datasets, differed on the energies between states and tops by a mean 0.02 eV (1% of their mean size) and at most 0.14 eV, in 122 cases, and in r²SCAN+rVV10 by a mean 0.02 eV (1% of their mean size) and at most 0.15 eV, in 122 cases. It didn't repeat the formation energies.", "On lattice sites, a larger slab moved those differences in rev-vdW-DF2 by a mean 0.11 eV (13% of their mean size) and at most 0.53 eV, in 18 cases, and the formation energies by a mean 0.09 eV (5% of their mean size) and at most 0.59 eV, in 20 cases.", "Between the atoms, a larger slab moved those differences in rev-vdW-DF2 by a mean 0.08 eV (4% of their mean size) and at most 0.37 eV, in 9 cases, and the formation energies by a mean 0.05 eV (4% of their mean size) and at most 0.20 eV, in 9 cases.", "With three times the starts, on the same potential, 1 of 119 states and 1 of 15 tops were new or over 0.05 eV lower."], "sites": [{"site_under_the_outermost_atoms_Å": 0.6, "sublattice": "A", "the_guest_lies": "beside or over the vacancy, rather than in it", "formation_energy_eV": {"rev-vdW-DF2": 1.2, "RPBE": 1.24, "BEEF-vdW": 0.93, "r²SCAN+rVV10": 1.17, "range": "0.31 eV, 27% of their mean size", "signs": "agree"}, "energy_over_that_at_3.7_Å_eV": {"rev-vdW-DF2": -2.57, "RPBE": -2.38, "BEEF-vdW": -2.48, "r²SCAN+rVV10": -2.64, "range": "0.26 eV, 10% of their mean size", "signs": "agree"}, "in_rev-vdW-DF2": {"move_off_the_site_Å": 1.69, "height_over_the_clean_face's_outermost_atoms_Å": -1.2, "nearest_neighbours_Å": {"Ta": [1.94, 2.01, 2.17]}, "bader_charge_e": -1.11, "largest_move_of_a_film_atom_Å": 0.62, "it_and_its_neighbours_Å": "O 0.00 0.00 -1.20; Ta 1.53 -1.19 -1.30; Ta 0.45 1.91 -0.79; Ta -0.45 0.61 -3.24"}}, {"site_under_the_outermost_atoms_Å": 0.9, "sublattice": "B", "the_guest_lies": "beside or over the vacancy, rather than in it", "formation_energy_eV": {"rev-vdW-DF2": 2.43, "RPBE": 2.25, "BEEF-vdW": 2.07, "r²SCAN+rVV10": 2.54, "range": "0.47 eV, 20% of their mean size", "signs": "agree"}, "energy_over_that_at_3.3_Å_eV": {"rev-vdW-DF2": -1.76, "RPBE": -1.91, "BEEF-vdW": -1.95, "r²SCAN+rVV10": -1.76, "range": "0.19 eV, 10% of their mean size", "signs": "agree"}, "in_rev-vdW-DF2": {"move_off_the_site_Å": 2.26, "height_over_the_clean_face's_outermost_atoms_Å": 0.12, "nearest_neighbours_Å": {"Ta": [1.96, 2.05]}, "bader_charge_e": -1.05, "largest_move_of_a_film_atom_Å": 1.21, "it_and_its_neighbours_Å": "O 0.00 0.00 0.12; Ta 1.62 -0.90 -0.51; Ta 0.40 1.56 -1.15"}}, {"site_under_the_outermost_atoms_Å": 3.3, "sublattice": "B", "the_guest_lies": "beside or over the vacancy, rather than in it", "formation_energy_eV": {"rev-vdW-DF2": 4.19, "RPBE": 4.16, "BEEF-vdW": 4.02, "r²SCAN+rVV10": 4.3, "range": "0.28 eV, 7% of their mean size", "signs": "agree"}, "in_rev-vdW-DF2": {"move_off_the_site_Å": 1.79, "height_over_the_clean_face's_outermost_atoms_Å": -2.67, "nearest_neighbours_Å": {"Ta": [1.92, 2.08, 2.09]}, "bader_charge_e": -1.08, "largest_move_of_a_film_atom_Å": 0.25, "it_and_its_neighbours_Å": "O 0.00 0.00 -2.67; Ta -0.34 0.28 -0.79; Ta 1.91 -0.80 -2.88; Ta 0.45 1.76 -3.70"}}, {"site_under_the_outermost_atoms_Å": 3.7, "sublattice": "A", "the_guest_lies": "beside or over the vacancy, rather than in it", "formation_energy_eV": {"rev-vdW-DF2": 3.78, "RPBE": 3.62, "BEEF-vdW": 3.41, "r²SCAN+rVV10": 3.81, "range": "0.40 eV, 11% of their mean size", "signs": "agree"}, "in_rev-vdW-DF2": {"move_off_the_site_Å": 1.92, "height_over_the_clean_face's_outermost_atoms_Å": -4.47, "nearest_neighbours_Å": {"Ta": [1.98, 2.0, 2.0], "N": [2.39, 2.4, 2.43]}, "bader_charge_e": -1.1, "largest_move_of_a_film_atom_Å": 0.28, "it_and_its_neighbours_Å": "O 0.00 0.00 -4.47; Ta -0.37 1.77 -5.29; Ta 1.59 -0.04 -3.25; Ta 0.64 -1.39 -5.76; N -0.06 -0.77 -2.21; N -1.03 -2.14 -4.82; N 1.62 1.80 -4.25"}}], "doubts": ["Some of these results are doubtful; see the notes after them."], "notes_on_the_results": {"doubts": ["The state at 0.6 Å isn't the lowest that was found. A structure with the guest over 2.4 Å from the site lies 1.60 eV lower, in rev-vdW-DF2 on the structures' mesh, and such structures weren't sought for themselves.", "The state at 0.9 Å has one of the film's atoms 1.2 Å off its site, so its energy includes that rearrangement.", "The state at 0.9 Å isn't the lowest that was found. A structure with the guest over 2.4 Å from the site lies 2.32 eV lower, in rev-vdW-DF2 on the structures' mesh, and such structures weren't sought for themselves.", "The state at 3.3 Å isn't the lowest that was found. A structure with the guest over 2.4 Å from the site lies 1.58 eV lower, in rev-vdW-DF2 on the structures' mesh, and such structures weren't sought for themselves.", "The state at 3.7 Å isn't the lowest that was found. A structure with one of the film's atoms moved by over 1.5 Å lies 1.37 eV lower, in rev-vdW-DF2 on the structures' mesh, and such structures weren't sought for themselves."]}, "run_times": ["rev-vdW-DF2 single points on a crystal at several volumes in VASP, 2 runs (1 to 6 atoms): 398 to 472 s each on 16 vCPUs (AMD EPYC).", "RPBE single points on a crystal at several volumes in VASP, 2 runs (1 to 6 atoms): 25 to 100 s each on 16 vCPUs (AMD EPYC).", "BEEF-vdW single points on a crystal at several volumes in VASP, 2 runs (1 to 6 atoms): 386 to 478 s each on 16 vCPUs (AMD EPYC).", "r²SCAN+rVV10 single points on a crystal at several volumes in VASP, 2 runs (1 to 6 atoms): 97 to 345 s each on 16 vCPUs (AMD EPYC, Intel Xeon).", "a search with the learned potential PET-MAD, 5 runs (90 atoms): 75 to 106 s each on 16 vCPUs (AMD EPYC, Intel Xeon).", "rev-vdW-DF2 relaxation of a slab in VASP, with the learned potential PET-MAD choosing the steps, 13 runs (90 atoms): 687 to 1,416 s each on 16 vCPUs (AMD EPYC, Intel Xeon).", "rev-vdW-DF2 single point on a slab in VASP, with Bader's charges by critic2, 5 runs (90 atoms): 1,071 to 1,645 s each on 16 vCPUs (AMD EPYC, Intel Xeon).", "RPBE, BEEF-vdW and r²SCAN+rVV10 single points on a slab in VASP, 5 runs (90 atoms): 4,599 to 6,020 s each on 16 vCPUs (AMD EPYC, Intel Xeon).", "rev-vdW-DF2 test for spin in VASP, 5 runs (90 atoms): 1,275 to 1,956 s each on 16 vCPUs (AMD EPYC, Intel Xeon).", "rev-vdW-DF2 relaxation of a molecule, and its single points in four functionals, in VASP, 2 runs (2 to 3 atoms): 132 to 209 s each on 16 vCPUs (AMD EPYC)."]}